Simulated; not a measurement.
{"formula": "TiRu3P2", "space_group": "Pmc2_1", "property": "electric field gradients and quadrupole couplings", "method": {"name": "r²SCAN", "program": "dft", "known_error": "In our tests on 74 crystals, 83 quadrupole couplings of various elements lay typically 10% from the measured ones, and within 25% four times in five, though small ones can be far off."}, "notes": ["The gradients are for atoms at rest. Vzz is the tensor's principal value of largest size. A coupling is the size of eQVzz/h, for the isotope's tabulated quadrupole moment Q (Stone, IAEA, INDC(NDS)-0833, 2021). A site's number counts its element's sites in the structure's order."], "caution": "Some of these results are doubtful; see the notes after them.", "values": {"sites": {"Ti": {"Vzz_1e21_V_per_m2": -1.35, "asymmetry": 0.54, "Vzz_axis": "at 30° to its shortest bond (to P)", "isotope": "49Ti", "quadrupole_coupling_size_MHz": 8.07, "highest_NQR_line_MHz": 1.68}, "Ru1": {"Vzz_1e21_V_per_m2": 2.06, "asymmetry": 0.06, "isotope": "101Ru", "quadrupole_coupling_size_MHz": 22.9, "highest_NQR_line_MHz": 6.87}, "Ru2": {"Vzz_1e21_V_per_m2": 2.08, "asymmetry": 0.55, "isotope": "101Ru", "quadrupole_coupling_size_MHz": 23.2, "highest_NQR_line_MHz": 6.61}, "Ru3": {"Vzz_1e21_V_per_m2": -6.66, "asymmetry": 0.93, "isotope": "101Ru", "quadrupole_coupling_size_MHz": 74.1, "highest_NQR_line_MHz": 19.8}, "P1": {"Vzz_1e21_V_per_m2": -2.38, "asymmetry": 0.84}, "P2": {"Vzz_1e21_V_per_m2": -1.75, "asymmetry": 0.93}}}, "structure": {"cell": {"a": 3.75, "b": 6.813, "c": 6.288}, "sites": [["Ti", "2a", 0, 0.0867, 0], ["Ru", "2a", 0, 0.317, 0.377], ["Ru", "2b", 0.5, 0.1933, 0.6737], ["Ru", "2b", 0.5, 0.4044, 0.0586], ["P", "2a", 0, 0.3805, 0.7414], ["P", "2b", 0.5, 0.132, 0.291]], "relaxed_in": "r²SCAN", "starting_structure": "a guess, made by putting other elements into another crystal's structure, and relaxing or resizing it with learned potentials"}, "ground_state": {"method": "r²SCAN", "program": "dft", "energy_above_hull_meV_per_atom": 0, "magnetic_order": "none"}, "notes_on_the_results": {"notes": ["At Ru1, Ru2, Ru3, P1 and P2, a coarser mesh of k-points may change the gradient by up to a quarter, or by 0.04 × 10²¹ V/m² where it is small.", "Where the asymmetry is near 1, Vzz's sign and axis say little."]}, "run_times": {"this_property": ["r²SCAN single point with electric field gradients, 2 runs (12 atoms): 17 s (588 k-points) and 32 s (1,176 k-points) on 16 vCPUs (AMD EPYC)."]}}